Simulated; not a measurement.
{"material": "amorphous Ga₂₄Se₇₆", "nominal_atomic_percent": {"Ga": 24.0, "Se": 76.0}, "how_its_cells_were_made": "A learned potential (a NEP) cooled 6 melts of about 100 atoms (starting temperature 1200 K) at 0.7 K/ps, under 0.3 GPa, and another, PET-MAD, annealed them. VASP, in r²SCAN+rVV10 without spin, then relaxed each glass's atoms and volume at 0 K. The melts were cooled under a load, which was chosen to bring six trial glasses near their measured densities. So fast a quench leaves more disorder than a real glass has, and the composition may really crystallise or unmix.", "cell": "Number 2 of 6. One cell's values scatter about the glass's.", "atoms_in_the_cell": {"Ga": 24, "Se": 76}, "structure": {"method": "A learned potential's quench, last relaxed in r²SCAN+rVV10 by our DFT code.", "cubic_cell_side_angstrom": 14.045, "positions_angstrom": {"Ga": [[13.83, 0.33, 7.25], [7.57, 9.92, 7.3], [1.87, 7.91, 9.58], [13.18, 3.44, 3.57], [3.25, 10.23, 12.55], [3.45, 0.61, 7.5], [9.9, 7.3, 8.14], [5.03, 9.51, 4.75], [6.14, 12.49, 5.56], [10.2, 3.25, 2.56], [8.25, 10.86, 3.34], [5.87, 2.89, 9.23], [1.36, 3.71, 6.76], [2.59, 8.64, 2.27], [7.44, 1.0, 6.85], [6.3, 8.89, 0.33], [8.2, 4.39, 7.31], [4.61, 6.53, 11.95], [6.5, 12.45, 12.68], [12.02, 4.78, 13.95], [6.96, 8.91, 10.64], [1.12, 6.99, 6.7], [2.47, 4.99, 3.25], [8.08, 7.43, 4.66]], "Se": [[6.73, 0.6, 13.66], [9.01, 9.6, 5.31], [1.69, 10.44, 0.74], [12.06, 1.84, 7.87], [8.78, 11.67, 12.65], [11.73, 9.25, 2.74], [9.31, 3.96, 9.44], [13.99, 1.24, 0.88], [11.49, 12.28, 9.21], [0.89, 13.56, 9.23], [8.86, 10.32, 10.67], [11.07, 8.42, 13.06], [9.83, 13.2, 0.9], [12.65, 12.79, 5.83], [7.5, 7.82, 8.5], [13.09, 6.71, 5.52], [4.74, 9.76, 10.24], [0.42, 11.64, 4.93], [6.6, 3.8, 11.37], [11.43, 9.12, 7.85], [8.99, 3.27, 0.47], [0.55, 13.11, 2.91], [4.51, 1.13, 0.21], [1.34, 2.91, 3.0], [4.65, 7.51, 1.41], [11.94, 12.19, 0.33], [2.72, 9.57, 4.4], [8.4, 11.77, 8.52], [13.5, 9.29, 4.12], [10.19, 6.25, 13.17], [7.61, 1.23, 9.15], [6.89, 7.37, 12.51], [12.98, 13.89, 13.23], [8.49, 9.21, 1.45], [5.19, 10.95, 0.03], [13.88, 5.25, 12.55], [10.78, 2.89, 13.07], [1.18, 6.72, 2.21], [12.44, 8.93, 9.96], [8.83, 7.06, 2.41], [3.11, 12.55, 11.74], [2.6, 12.47, 7.97], [5.25, 0.69, 5.77], [5.87, 4.37, 7.36], [9.53, 6.05, 6.08], [3.09, 7.78, 13.37], [5.75, 7.28, 4.84], [5.28, 10.66, 6.9], [1.24, 8.89, 11.64], [2.76, 5.4, 5.74], [4.44, 4.2, 12.25], [4.23, 7.24, 9.69], [1.76, 3.96, 9.12], [5.91, 11.43, 3.39], [0.42, 6.05, 8.93], [9.58, 12.83, 3.2], [4.78, 2.05, 2.39], [1.63, 1.42, 6.01], [10.93, 13.89, 10.75], [13.06, 4.34, 5.94], [10.78, 5.78, 9.74], [1.5, 1.98, 13.28], [11.68, 1.59, 3.4], [9.06, 2.56, 5.86], [2.46, 12.39, 1.85], [12.46, 1.62, 10.16], [4.67, 4.4, 2.31], [5.18, 12.43, 10.63], [12.76, 8.61, 0.55], [13.46, 11.15, 9.93], [3.68, 1.88, 9.48], [11.88, 5.11, 2.32], [1.52, 4.27, 13.83], [8.44, 12.94, 6.16], [1.73, 9.11, 7.54], [8.19, 3.52, 3.89]]}}, "density": {"method": "The volume that VASP's r²SCAN+rVV10 gave after the learned potential's quench.", "known_error": "It was about 4% under the measured density in 32 chalcogenide glasses and films.", "g_per_cm3": 4.6}, "thermal_conductivity": {"method": "Calculated by the harmonic theory of Allen and Feldman, in r²SCAN+rVV10 without spin, by our plane-wave PAW DFT code. That relaxed the cell's atoms again at its volume, to 0.003 eV/Å, and found its force constants by perturbation theory, at 420 eV and Γ. They were interpolated to 4×4×4 wavevectors. The long-ranged forces of the Born charges are left out in this cell, where the filled and empty levels at that k-point, which may be a defect's, lie within 0.5 eV, and the levels there are smeared by 0.05 eV. A mode's diffusivity sums its couplings to the others by the heat flux, and we gave that sum's delta function a Gaussian's standard deviation of 0.39 meV, which is four spacings of the lower half of the modes. The modes have Bose–Einstein statistics, and the structure is frozen at every temperature. Anharmonicity, the long free paths of sound waves, any electrons' heat and a film's interfaces are left out.", "known_error": "It usually reads low, and it failed its check on changes. For about 35 chalcogenide glasses and films at room temperature, it gave a median of about 0.75 of the measured value, and 0.6 to 1.15 for eight in ten. Most bulk selenides read about 0.7, as did Ge₂Sb₂Te₅, the best-measured film, while one laboratory's films and two Te-rich glasses mostly read high. It followed the changes among bulk Ge–Ga–Se glasses, but among like tellurides it did worse than assuming none. Other temperatures are unchecked, and many such glasses soften or crystallise below 600 K.", "at_300_k_w_per_m_k": 0.168, "along_x_y_and_z_at_300_k_w_per_m_k": [0.152, 0.178, 0.175], "by_temperature_w_per_m_k": {"100 K": 0.151, "150 K": 0.161, "200 K": 0.165, "250 K": 0.167, "300 K": 0.168, "400 K": 0.169, "500 K": 0.17, "600 K": 0.17}}, "run_times": ["r²SCAN+rVV10 relaxation, perturbation theory and Allen–Feldman sums in our DFT code (100 atoms): 3,333 s on 16 vCPUs (AMD EPYC)."]}